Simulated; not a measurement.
{"formula": "Ba6Tl5", "space_group": "Immm", "property": "electric field gradients and quadrupole couplings", "method": {"name": "r²SCAN", "program": "dft", "known_error": "In our tests on 74 crystals, none a known magnet or with a U, 83 quadrupole couplings lay typically 10% from the measured ones, but small ones can be far off, and in four salts with nearly degenerate d orbitals Fe's Mössbauer splittings were mostly 1.6 to 3 times too large."}, "notes": ["The gradients are for atoms at rest. Vzz is the tensor's principal value of largest size. A coupling is the size of eQVzz/h, for the isotope's tabulated quadrupole moment Q (Stone, IAEA, INDC(NDS)-0833, 2021). A site's number counts its element's sites in the structure's order.", "Spin–orbit coupling is left out, which can move the gradients at and beside Tl. In our tests it moved some heavy elements' by next to nothing, and Bi's in Bi₂Se₃ by over half.", "We haven't compared a gradient at Tl1, Tl2 and Tl3 with measurement, so the known error doesn't cover it.", "The gradients are those of the magnetic state, whose order, uneven filling of the orbitals or slight distortion can give a site a gradient or an asymmetry that the structure's symmetry forbids. Where it makes a site's atoms differ, the largest is given. An NQR line leaves out the hyperfine field of that order, which would split it."], "caution": "Some of these results are doubtful; see the notes after them.", "values": {"sites": {"Ba1": {"Vzz_1e21_V_per_m2": 2.93, "asymmetry": 0.74, "Vzz_axis": "along a", "isotope": "137Ba", "quadrupole_coupling_size_MHz": 16.7, "highest_NQR_line_MHz": 9.09}, "Ba2": {"Vzz_1e21_V_per_m2": 3.69, "asymmetry": 0.38, "Vzz_axis": "towards a neighbouring Tl", "isotope": "137Ba", "quadrupole_coupling_size_MHz": 21.1, "highest_NQR_line_MHz": 10.8}, "Tl1": {"Vzz_1e21_V_per_m2": -19.6, "asymmetry": 0.41}, "Tl2": {"Vzz_1e21_V_per_m2": -2.85, "asymmetry": 0.4}, "Tl3": {"Vzz_1e21_V_per_m2": -7.07, "asymmetry": 0.85}}}, "structure": {"cell": {"a": 6.004, "b": 8.587, "c": 18.007}, "sites": [["Ba", "4g", 0, 0.2465, 0], ["Ba", "8l", 0, 0.2493, 0.3357], ["Tl", "2b", 0, 0.5, 0.5], ["Tl", "4i", 0, 0, 0.1704], ["Tl", "4j", 0.5, 0, 0.329]], "relaxed_in": "r²SCAN", "starting_structure": "a calculated one from the Alexandria database"}, "ground_state": {"method": "r²SCAN", "program": "dft", "energy_above_hull_meV_per_atom": 13, "magnetic_order": "ferrimagnetic"}, "notes_on_the_results": {"notes": ["At Tl1, Tl2 and Tl3, a coarser mesh of k-points may change the gradient by up to a quarter, or by 0.04 × 10²¹ V/m² where it is small.", "Where the asymmetry is near 1, Vzz's sign and axis say little.", "The remaining notes are on the crystal's structure and ground state.", "DFT often gives a metal weak moments that the real one lacks, so this one's may not be real.", "Spin–orbit coupling takes the ground state's density of states at the Fermi level from 0.43 to 0.54 per eV per atom."]}, "run_times": {"this_property": ["r²SCAN single point with electric field gradients, 2 runs (11 atoms, spin-polarised): 69 s (192 k-points) and 2.4 min (432 k-points) on 16 vCPUs (Intel Xeon)."]}}